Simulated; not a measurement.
{"formula": "CoGaTeO6", "space_group": "C2/c", "property": "orbital make-up of the electronic states", "method": {"name": "r²SCAN+U (U = 2.3 eV on Co), with Löwdin's projections of the states", "program": "our DFT code", "known_error": "In our tests on eleven compounds of Cr to Ni, VASP's U, which acts on other orbitals than our DFT code's, gave the d states 1 to 9 points more of the valence edge, in one made the lowest empty state another band's, and moved the d states' centre up by up to 0.4 eV and the anion's p down by up to 0.6 in the five where those were compared, while another choice of orbitals often changes a share by 10 to 60% of itself."}, "notes": ["Our DFT code projects the states on free atoms' orbitals, made orthogonal by Löwdin's method, and our own script averages over energy, so counts and shares are approximate.", "A shell's centre is the mean energy of the middle 80% of its filled states, over all its element's atoms, and its marks are the means around their 10% and 90% points. Its count includes its share of the bonds, so a formally empty shell has one too.", "What a shell has below the lowest energy that is counted, as in the 2s bands of N, O and F, is left out, so its count can be short.", "Energies are from the valence-band top, and states are counted down to −12 eV, or −17 for Ga 4s and Te 5s. A shell may have gaps between its marks, so its centre is a mean and needn't be a level. Weight in a distant band can pull a mark far out, and the centre too.", "The U lowers the filled states of the shell that it acts on and raises the empty ones, so these figures depend on its size.", "The shares of the highest filled and the lowest empty state are means over any states that are degenerate with them. Those within 0.3 eV can differ, since a flatter band nearby can outweigh that state.", "The rest of the states lies in shells that aren't named, such as most elements' outer s, or in no orbital, as between the atoms. Most metals' empty p shells aren't projected on, so their neighbours' counts and shares take in part of that weight.", "These states are calculated without spin–orbit coupling, which would split Te 5p.", "The remaining notes are on the crystal's structure and ground state.", "The crystal's structure is within 0.1 Å of space group P-31c.", "In our tests on oxides, the gap in r²SCAN with a U missed measured ones by 0.5 eV on average, and was about as often too wide as too narrow.", "r²SCAN+U can choose the wrong magnetic order, or give one to a crystal that really has none.", "With a U, an order of the d orbitals can distort a crystal far more than it really does."], "caution": "The crystal's structure or ground state is in some doubt; see the notes after the results.", "structure": {"cell": {"a": 4.971, "b": 8.689, "c": 8.707, "beta": 90.25}, "sites": [["Co", "4a", 0, 0, 0], ["Ga", "4e", 0, 0.3334, 0.25], ["Te", "4e", 0, 0.6663, 0.25], ["O", "8f", 0.1596, 0.4971, 0.8708], ["O", "8f", 0.1657, 0.1729, 0.8703], ["O", "8f", 0.1767, 0.1696, 0.3702]], "relaxed_in": "r²SCAN+U (U = 2.3 eV on Co)", "starting_structure": "a calculated one from the Alexandria database"}, "values": {"filled_shells": {"Co 3d": {"electrons_per_atom": 6.7, "centre_eV": -4.84, "lower_mark_eV": -6.9, "upper_mark_eV": -1.4}, "Ga 4s": {"electrons_per_atom": 0.5, "centre_eV": -5.94, "lower_mark_eV": -7.9, "upper_mark_eV": -4.3}, "Ga 4p": {"electrons_per_atom": 0.7, "centre_eV": -3.92, "lower_mark_eV": -6.2, "upper_mark_eV": -2.0}, "Te 5s": {"electrons_per_atom": 0.7, "centre_eV": -9.6, "lower_mark_eV": -9.9, "upper_mark_eV": -7.6}, "Te 5p": {"electrons_per_atom": 1.2, "centre_eV": -5.37, "lower_mark_eV": -6.7, "upper_mark_eV": -3.0}, "O 2p": {"electrons_per_atom": 5.0, "centre_eV": -2.66, "lower_mark_eV": -6.2, "upper_mark_eV": -0.5}}, "shares_within_0.3_eV_of_the_valence_band_top_percent": {"O 2p": 93, "Co 3d": 5, "the rest": 1}, "shares_within_0.3_eV_of_the_conduction_band_bottom_percent": {"Co 3d": 76, "O 2p": 22, "the rest": 1}, "shares_of_the_highest_filled_state_percent": {"O 2p": 89, "Co 3d": 9, "the rest": 1}, "shares_of_the_lowest_empty_state_percent": {"Co 3d": 74, "O 2p": 22, "Te 5s": 1, "the rest": 2}}, "ground_state": {"method": "r²SCAN+U", "program": "our DFT code", "energy_above_hull_meV_per_atom": 108, "magnetic_order": "antiferromagnetic", "kind_of_order_is_decided_in_this_method": false}, "notes_on_the_results": {"notes": ["The remaining notes are on the crystal's structure and ground state.", "The crystal's relaxation began in space group P-31c with 18 atoms in the primitive cell, and didn't keep that symmetry.", "Another structure of this formula, one built by analogy with a form of GaCrTeO₆, in space group P4_2nm, lies 107 meV per atom below the crystal.", "The electrons with a U may settle in several states, and this is the lowest that a search found in this cell."]}, "run_times": {"this_property": ["Our DFT code, r²SCAN+U single point with density of states (18 atoms, 108 k-points, 1,183-point k-mesh for the density of states, spin-polarised): 1.8 min on 16 vCPUs (AMD EPYC)."]}}